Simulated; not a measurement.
{"property": "adsorption energy", "adsorbate": "SiMe3(OMe)", "adsorbate_name": "methoxytrimethylsilane", "adsorbate_formula": "C4H12OSi", "surface": "bare α-MoO₃(010)", "series": ["Adsorption of trimethylsilyl compounds, Me3SiX, on bare α-MoO₃(010), changing the group X", "Adsorption of SiMe3(OMe) on bare oxides, changing the oxide"], "definition": "The energy of the slab with one adsorbate, less those of the relaxed clean slab and the free adsorbate, so that a negative one means binding. It has no zero-point, thermal or spin–orbit term.", "method": "Plane-wave PAW DFT in our DFT code, with a dipole correction and Gaussian smearing of 0.01 eV, extrapolated to none. r²SCAN+rVV10 relaxed the slabs at a cutoff of 570 eV with a shifted 2×2 mesh. rev-vdW-DF2, RPBE-D3, HSE06-D3 and ωB97M-V are self-consistent single points on those structures, at 510 eV (570 for ωB97M-V). D3 is the dftd3 library's, with zero damping for RPBE and Becke–Johnson damping for HSE06. VASP 6.6.1 repeated the main single points at 600 eV, from two starts of the spins and with a free moment. The free adsorbate is in a box, at Γ, relaxed from a conformer that the learned potential OrbMol chose. Our DFT code's cutoffs are the middle of a smooth edge, and its single points have its search for lower electronic states. The slab's runs have no spin, and that with the adsorbate was tested for a magnetic state.", "slab": "The slab was cut from the bulk crystal, with one double layer of octahedra, of which the lower Mo and two in three of their O are held. Its cell has 54 O and 18 Mo, and one adsorbate on one side, which is 0.77 per nm².", "search": "The learned potential PET-MAD with D3 and another learned potential proposed poses from 240 starts and 48 further moves. DFT took a few steps in 10 trials, and went on to relax 5. The search was for the whole molecule, and didn't look for its reactions, whose products may lie much lower. Starts were put in contact, so a barrier may lie between the gas and a structure here.", "known_errors": "Against 25 measured energies of small molecules on bare MgO, TiO₂ and ZnO, r²SCAN+rVV10 passed our check. It missed them by 0.12 eV on average (20% of their mean), always binding too strongly, and changes between like cases by 0.08 eV (23%). The other methods' errors in the energies were 9% in rev-vdW-DF2, 17% in RPBE-D3, 24% in HSE06-D3 and 19% in ωB97M-V. None of those adsorbates had Si, so this case counts as unchecked. In 76 adsorptions of molecules on silicon and, less often, its oxide and nitride, mostly weak ones, the mean differences from our values corrected to CCSD(T) were 8% (0.05 eV) for r²SCAN+rVV10, 10% for rev-vdW-DF2, 12% for ωB97M-V, 15% for RPBE-D3 and 17% for HSE06-D3. In 70 random cases, two searches that were at least as thorough as this one differed by over 0.05 eV in five (by up to 1.2 eV, or about 50%), and in a sixth only one of them found a minimum with the molecule whole. So a lower structure is missed in a few per cent or more. In 25 cases, 1.3 to 2 times the area moved the energy by 0.02 eV on average (1%), and 0.19 at most. In 27 cases on nine crystalline faces, a slab half as thick again moved it by 0.01 eV on average (1%) and 0.08 at most, but on rutile TiO₂(110) the thickness moved it by up to 0.3 eV (12%).", "notes": ["The face's indices are those of the setting Pbnm. The slab is one sheet, which is too thin for a step that removes Mo."], "doubts": ["Some of these results are doubtful; see the notes after them."], "adsorption_energy_eV": {"r²SCAN+rVV10": -0.36, "rev-vdW-DF2": -0.29, "RPBE-D3": -0.34, "HSE06-D3": -0.41, "ωB97M-V": -0.37, "r²SCAN+rVV10 in VASP": -0.36}, "agreement": "The 5 functionals agree on the sign. They span 0.12 eV, or 33% of r²SCAN+rVV10's value.", "lower_product_from_another_start": {"about": "So in r²SCAN+rVV10 the whole adsorbate is at best metastable. The barrier to this wasn't calculated and may be high, and other products may lie lower.", "mesh": "This state may have a partly filled band, so it and the clean slab also had single points with a shifted 4×4 mesh. Those raise its energy in r²SCAN+rVV10 by 0.08 eV (8% of the first value), and give the values here.", "binding": "Its Si is bonded to 1 O of the surface. It has rearranged. Within the adsorbate 1 Si–C bond opened and 1 C–O bond formed.", "energy_from_the_same_zero_eV": {"r²SCAN+rVV10": -0.92, "rev-vdW-DF2": -1.02, "RPBE-D3": -0.57, "HSE06-D3": null, "ωB97M-V": null}, "why_null": {"HSE06-D3": "It was run only on the first mesh, which is too coarse for this state.", "ωB97M-V": "This state may have a partly filled band, which a hybrid with full exchange at long range doesn't suit."}, "the_same_on_the_first_mesh_which_is_too_coarse_eV": {"r²SCAN+rVV10": -1.0, "rev-vdW-DF2": -1.09, "RPBE-D3": -0.64, "HSE06-D3": -0.6, "ωB97M-V": null}}, "in_r²SCAN+rVV10": {"geometry": {"about": "A bond here is a distance within 0.4 Å of the sum of two covalent radii, or 0.3 Å with H.", "binding": "No atom of it is within bonding distance of the surface, and it has no ordinary hydrogen bond.", "pair_that_comes_nearest_to_a_bond_ang": {"adsorbate Si to surface O": 3.36}, "height_of_its_lowest_C_over_the_outermost_O_ang": 1.84, "largest_move_in_the_slab_but_for_H_ang": {"O": 0.14}, "shortest_distance_to_its_periodic_images_ang": 5.98}, "parts_of_the_energy_eV": {"straining_the_slab": 0.03, "straining_the_adsorbate": 0.01, "between_its_periodic_images_without_the_slab": 0.0, "joining_the_two_in_those_shapes": -0.4}, "rVV10's_term_within_the_whole_eV": -0.3, "bader_charges_e": {"net_on_the_adsorbate's_atoms": 0.05}, "dipole_of_the_free_adsorbate_debye": 0.98, "shift_of_the_vacuum_level_on_adsorption_eV": -0.39, "structure": {"about": "In Å, from the slab's nearest atom, with z along the outward normal.", "cell_ang": [[11.036, 0.0, 0.0], [0.0, 11.71, 0.0], [0.0, 0.0, 27.0]], "adsorbate": ["Si -2.12 -4.27 2.87", "C -1.03 -4.19 4.39", "H -1.12 -5.10 4.98", "H -1.28 -3.35 5.04", "H 0.02 -4.09 4.11", "C -3.91 -4.33 3.40", "H -4.58 -4.38 2.54", "H -4.10 -5.21 4.02", "H -4.18 -3.45 3.99", "C -1.66 -5.74 1.83", "H -1.98 -6.67 2.31", "H -0.58 -5.80 1.68", "H -2.15 -5.70 0.86", "C -2.14 -1.63 2.39", "O -1.85 -2.94 1.92", "H -3.22 -1.45 2.40", "H -1.68 -0.91 1.72", "H -1.75 -1.46 3.40"], "nearest_atoms_of_the_slab": ["O 0.00 0.00 0.00", "O -3.81 -3.92 -0.01", "O 0.13 -3.91 0.00", "O 0.01 -7.87 -0.01", "O -3.70 -7.85 -0.01", "O -3.71 0.00 0.00", "O -3.69 -5.93 -1.87", "O -1.85 -4.06 -2.14", "O -0.01 -5.93 -1.85", "Mo -3.70 -3.75 -1.66", "Mo -3.69 -7.67 -1.66", "O -7.36 -3.93 -0.02", "O -1.85 -7.96 -2.19", "Mo 0.00 -3.75 -1.65", "Mo -0.01 -7.67 -1.66"]}}, "orbital_levels_from_the_vacuum_eV": {"about": "A thin slab's edges differ from a thick crystal's, and may be those of either face. An empty level within 1.2 eV of the vacuum is left out.", "r²SCAN+rVV10": {"clean_slab_over_the_whole_zone": {"highest_filled": -8.9, "lowest_empty": -6.58}, "free_adsorbate": {"highest_filled": -6.44}, "clean_slab_on_the_mesh": {"highest_filled": -9.01, "lowest_empty": -6.4}, "with_the_adsorbate_on_the_mesh": {"highest_filled": -6.47, "lowest_empty": -6.0, "shares_of_those_on_the_adsorbate": [0.99, 0.0]}}, "HSE06": {"clean_slab_over_the_whole_zone": {"highest_filled": -9.62, "lowest_empty": -6.35}, "free_adsorbate": {"highest_filled": -7.24}, "clean_slab_on_the_mesh": {"highest_filled": -9.74, "lowest_empty": -6.15}, "with_the_adsorbate_on_the_mesh": {"highest_filled": -7.21, "lowest_empty": -5.79, "shares_of_those_on_the_adsorbate": [0.99, 0.0]}}}, "notes_on_the_results": {"doubts": ["In the product from another start the highest filled level lies on the slab, and in HSE06 is 2.9 eV above that of the clean one, when both are counted from the vacuum on the slab's far side. That is close to the clean one's gap on the relaxations' mesh (3.6 eV), given that a transfer of charge also shifts the bands. So electrons have probably gone into the slab's conduction band. That energy may then depend more than usual on the coverage and the functional, and a self-trapped state, which could be lower, wasn't searched for."]}, "runs_below": "They are those on the slab with its adsorbate, and any that ran out of memory. The references' had like inputs, and are left out with their warnings. The first steps were stopped after six on purpose, which our DFT code can call a failure.", "run_times": ["relaxations with a learned potential, and not DFT (90 atoms): 43 s on one shared H100.", "search for poses with the learned potential PET-MAD-S 1.6.0 and D3 (90 atoms): 1,663 s on 16 vCPUs (AMD EPYC).", "r²SCAN+rVV10 first steps from several poses in our DFT code, 3 runs (90 atoms): 397 to 688 s each on 8 vCPUs (AMD EPYC).", "r²SCAN+rVV10 relaxation in our DFT code, 5 runs (90 atoms): 472 to 1,359 s each on 8 vCPUs (AMD EPYC, Intel Xeon).", "r²SCAN+rVV10 single point in our DFT code, 3 runs (90 atoms): 1,043 to 2,132 s each on 8 vCPUs (Intel Xeon).", "rev-vdW-DF2 and RPBE single points in our DFT code, 2 runs (90 atoms): 64 to 236 s each on 8 vCPUs (AMD EPYC, Intel Xeon).", "run in our DFT code that needed more memory, 4 runs: 617 to 1,679 s each on 8 vCPUs (AMD EPYC, Intel Xeon).", "HSE06 single point in our DFT code, 2 runs (90 atoms): 448 to 823 s each on 16 vCPUs (AMD EPYC, Intel Xeon).", "ωB97M-V single point in our DFT code (90 atoms): 4,857 s on 16 vCPUs (Intel Xeon).", "run in our DFT code that needed more memory: 5,500 s on 16 vCPUs (AMD EPYC).", "ωB97M-V single point in our DFT code (90 atoms): 1,659 s on 32 vCPUs (AMD EPYC).", "r²SCAN+rVV10 single point in our DFT code (90 atoms): 324 s on 16 vCPUs (Intel Xeon).", "rev-vdW-DF2 single point in our DFT code (90 atoms): 67 s on 16 vCPUs (AMD EPYC).", "RPBE single point in our DFT code (90 atoms): 63 s on 16 vCPUs (AMD EPYC)."]}